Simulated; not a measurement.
{"formula": "PaO2F", "space_group": "P3m1", "property": "Bader charges", "method": {"name": "r²SCAN, with Bader's analysis of the density", "program": "our DFT code", "known_error": "In our tests on over 100 crystals, our DFT code's and VASP's mean charges of an element differed by 0.01 e in the median, and by about 0.3 e at most, in perchlorates, where our DFT code's match a calculation with all the electrons."}, "notes": ["Sites are numbered by element in the order of the structure's list, and are given only where an element's atoms differ by 0.05 e or more.", "A Bader charge is not an oxidation state: in a salt it's usually smaller, and in an alloy it also counts how the atoms share the space.", "Our own script averages the atoms' charges, and gives any maximum of the density on a bond between two like atoms of a non-metal or metalloid to those atoms.", "The values leave out spin–orbit coupling.", "The remaining notes are on the crystal's structure and ground state.", "Few compounds of Pa have been made, so a missing competing phase is likelier than usual.", "Where empty 5f levels set the gap, that in r²SCAN can be far narrower than a hybrid functional's, and we haven't tested it against measurement.", "With spin–orbit coupling a gap in r²SCAN is usually too narrow, so it needn't be nearer the real one than the gap without."], "structure": {"cell": {"a": 3.981, "c": 4.171}, "sites": [["Pa", "1a", 0, 0, 0], ["O", "1a", 0, 0, 0.4972], ["O", "1b", "1/3", "2/3", 0.0662], ["F", "1c", "2/3", "1/3", 0.853]], "relaxed_in": "r²SCAN", "starting_structure": "a calculated one from the Alexandria database"}, "values": {"mean_charges_e": {"Pa": 3.09, "O": -1.17, "F": -0.75}, "charges_of_unlike_sites_e": {"O1": -1.12, "O2": -1.22}, "mean_basin_volumes_Å3": {"Pa": 15.3, "O": 15.1, "F": 11.8}}, "ground_state": {"method": "r²SCAN", "program": "our DFT code", "energy_above_hull_meV_per_atom": 58, "magnetic_order": "none"}, "notes_on_the_results": {"notes": ["The remaining notes are on the crystal's structure and ground state.", "Another structure of this formula, one from our own calculations in space group P2_1/m, lies 58 meV per atom below the crystal."]}, "run_times": {"this_property": ["Our DFT code, r²SCAN single point with Bader charges (4 atoms, 900 k-points): 23 s on 4 vCPUs (Intel Xeon)."]}}